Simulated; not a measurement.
{"fragment": "AlBr2", "formula": "AlBr2", "face": "Mo(321)", "about": "Part of a network of reactions for the thermal atomic layer deposition of Mo on itself. The slab was cut from the crystal at rev-vdW-DF2's lattice (a = 3.149 Å), and is 8.2 Å thick, with its lowest 45% of atoms held. It has narrow (110) terraces, between close-packed steps. In rev-vdW-DF2's tests of this slab with Cl, CO and an adatom, a finer k-mesh than the energies' moved an energy of adsorption by up to 0.02 eV (0.9%), a wider cell (where the site was the same) by 0.010 eV (0.5%), and more held layers by 0.007 eV (0.4%), where the percentages are of those energies' mean size.", "method": "Plane-wave PAW DFT. rev-vdW-DF2 made the structures and vibrations, from starts that learned potentials proposed, and r²SCAN+rVV10, optB88-vdW and RPBE are single points on those structures. optB88-vdW is close kin to rev-vdW-DF2, so their agreement shows little, and RPBE has no dispersion, so it binds large fragments too weakly. A star marks what is adsorbed. Each fragment is alone in its cell on a clean face, where a film that grows is crowded and rough. Energies are electronic, with no zero-point energy unless they say so. The slab is Mo66, with its lowest 30 atoms held, in a cell of 1.11 nm² by 25 Å, with a dipole correction. Its k-mesh is 2×2 shifted for structures and 3×3 for energies, which are extrapolated from a Gaussian smearing of 0.2 eV. Each energy had a search for lower electronic states. rev-vdW-DF2's also tested for a magnet, and the other methods have spin only where it found one. Free molecules and solids were relaxed in rev-vdW-DF2 too, in cells and meshes of their own, and each method has one cutoff for them and the slab. Atoms count as bonded within 1.22 times the sum of their covalent radii plus 0.1 Å, and hollows of different stacking aren't told apart. Wavenumbers are with the slab held still, so by the reduced mass the stretch of a bond to one of its atoms is too low, by up to about half where that atom is much the lighter.", "search": "The learned potential PET-MAD relaxed 112 starts, which were made by docking it at random sites. It then tried 64 changes to the lowest. Another learned potential relaxed 144 more starts. DFT relaxed 3 of the proposed structures.", "known_errors": ["Against 9 binding energies of H, O and small molecules on Ru, Rh and Ir, derived from measurements, the mean absolute error was 0.33 eV (29% of the mean size) in rev-vdW-DF2, 0.49 (43%) in r²SCAN+rVV10, 0.33 (29%) in optB88-vdW and 0.29 (25%) in RPBE. In rev-vdW-DF2, all of them were too strong. RPBE's error is mostly that of NH₃ and two alkanes, which it binds too weakly or not at all. In rev-vdW-DF2, 7 differences between them of over 0.2 eV (0.61 on average) were 25% off, and 100% had the right sign. So rev-vdW-DF2 missed our pass mark (0.2 eV and 25%, with differences under 50% off and 85% right in sign). Trends between faces are barely tested. No measured case had a halogen, a precursor or a large ligand, or was on Mo or a compound.", "In all 26 whole reactions that were checked against tabulated enthalpies (of metal halides, carbonyls and RuO₄), all four methods put the way from the gaseous precursor to the film too far uphill, by a mean 1.6 to 1.9 eV a molecule (47% to 57% of the mean size). Their spread doesn't show this error, and how it's shared among the steps is unknown.", "A random 75 early fragments were searched again, about three times as hard and from another seed. In rev-vdW-DF2 that found a state over 0.1 eV lower (3% of a mean formation energy) in 6 of them, by at most 0.8 eV. The larger ones among them had had about 50 to 65 starts on PET-MAD, where later ones have 112."], "first_starts_that_became_something_else_on_PET-MAD": {"AlBr* + Br*": 68, "Al* + 2 Br*": 35}, "outcome": "No minimum was found in which it stays whole. In rev-vdW-DF2 the lowest of its starts relaxed to Al* + 2 Br*.", "run_times": ["a search for a fragment's poses with the learned potential PET-MAD (69 atoms): 293 s on 16 vCPUs (AMD EPYC).", "relaxations with a learned potential, and not DFT (69 atoms): 11 s on one shared H100.", "rev-vdW-DF2 relaxation of a slab, 4 runs (66 to 69 atoms): 29 to 182 s each on 16 vCPUs (AMD EPYC, Intel Xeon).", "rev-vdW-DF2 single point on a slab, with a search for lower electronic states, 2 runs (66 atoms): 16 to 300 s each on 16 vCPUs (AMD EPYC).", "r²SCAN+rVV10 single point on a slab, with a search for lower electronic states (66 atoms): 117 s on 16 vCPUs (AMD EPYC).", "optB88-vdW single point on a slab, with a search for lower electronic states (66 atoms): 36 s on 16 vCPUs (AMD EPYC).", "RPBE single point on a slab, with a search for lower electronic states (66 atoms): 34 s on 16 vCPUs (AMD EPYC)."]}